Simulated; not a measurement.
{"formula": "CsClO3", "space_group": "R3m", "property": "orbital make-up of the electronic states", "method": {"name": "r²SCAN, with Löwdin's projections of the states", "program": "our DFT code", "known_error": "In our tests on 61 crystals, our DFT code and VASP agreed within 0.05 eV on a centre and 1 point on a share nine times in ten, but another choice of orbitals often changes a share by 10 to 60% of itself, and typically moves a centre by 0.1 eV, or by 0.3 for an early metal's d and 0.7 for a metal's p."}, "notes": ["Our DFT code projects the states on free atoms' orbitals, made orthogonal by Löwdin's method, and our own script averages over energy, so counts and shares are approximate.", "A shell's centre is the mean energy of the middle 80% of its filled states, over all its element's atoms, and its marks are the means around their 10% and 90% points. Its count includes its share of the bonds, so a formally empty shell has one too.", "What a shell has below the lowest energy that is counted, as in the 2s bands of N, O and F, is left out, so its count can be short.", "Energies are from the valence-band top, and states are counted down to −12 eV, or −17 for Cs 5p. A shell may have gaps between its marks, so its centre is a mean and needn't be a level. Weight in a distant band can pull a mark far out, and the centre too.", "The shares of the highest filled and the lowest empty state are means over any states that are degenerate with them. Those within 0.3 eV can differ, since a flatter band nearby can outweigh that state.", "The rest of the states lies in shells that aren't named, such as most elements' outer s, or in no orbital, as between the atoms. Most metals' empty p shells aren't projected on, so their neighbours' counts and shares take in part of that weight.", "The empty d shell of Cs isn't projected on, so the other atoms' shares take in part of that weight.", "These states are calculated without spin–orbit coupling, which would split Cs 5p.", "The remaining notes are on the crystal's structure and ground state.", "The gap in r²SCAN is typically 20 to 30% too narrow, by our tests."], "values": {"filled_shells": {"Cs 5p": {"electrons_per_atom": 6.0, "centre_eV": -5.86, "lower_mark_eV": -6.4, "upper_mark_eV": -5.4}, "Cl 3p": {"electrons_per_atom": 2.4, "centre_eV": -6.64, "lower_mark_eV": -8.9, "upper_mark_eV": -2.1}, "O 2p": {"electrons_per_atom": 4.8, "centre_eV": -2.58, "lower_mark_eV": -7.0, "upper_mark_eV": -0.3}}, "shares_within_0.3_eV_of_the_valence_band_top_percent": {"O 2p": 73, "Cl 3p": 12, "the rest": 15}, "shares_within_0.3_eV_of_the_conduction_band_bottom_percent": {"Cl 3p": 44, "O 2p": 33, "the rest": 24}, "shares_of_the_highest_filled_state_percent": {"O 2p": 70, "Cl 3p": 15, "the rest": 16}, "shares_of_the_lowest_empty_state_percent": {"Cl 3p": 44, "O 2p": 32, "the rest": 23}}, "structure": {"cell": {"a": 6.434, "c": 8.211}, "sites": [["Cs", "3a", 0, 0, 0], ["Cl", "3a", 0, 0, 0.4644], ["O", "9b", 0.1241, 0.8759, 0.3953]], "relaxed_in": "r²SCAN", "starting_structure": "a measured one from the Crystallography Open Database"}, "ground_state": {"method": "r²SCAN", "program": "our DFT code", "energy_above_hull_meV_per_atom": 90, "magnetic_order": "none"}, "notes_on_the_results": {"notes": ["The highest energy at which Cs 5p holds most of the states is −5.58 eV, and the next band begins 2.65 eV above that."]}, "run_times": {"this_property": ["Our DFT code, r²SCAN single point with density of states (5 atoms, 6×6×6 k-mesh, 12×12×12 k-mesh for the density of states): 20 s on 4 vCPUs (AMD EPYC)."]}}